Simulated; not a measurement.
{"formula": "In3TaO7", "space_group": "P-1", "property": "Bader charges", "method": {"name": "r²SCAN, with Bader's analysis of the density", "program": "our DFT code", "known_error": "In our tests on over 100 crystals, our DFT code's and VASP's mean charges of an element differed by 0.01 e in the median, and by about 0.3 e at most, in perchlorates, where our DFT code's match a calculation with all the electrons."}, "notes": ["Sites are numbered by element in the order of the structure's list, and are given only where an element's atoms differ by 0.05 e or more.", "A Bader charge is not an oxidation state: in a salt it's usually smaller, and in an alloy it also counts how the atoms share the space.", "Our own script averages the atoms' charges, and gives any maximum of the density on a bond between two like atoms of a non-metal or metalloid to those atoms.", "The values leave out spin–orbit coupling.", "The remaining notes are on the crystal's structure and ground state.", "The gap of an oxide of Zn, Cd, In or tetravalent Sn in r²SCAN is often half the real one."], "caution": "The crystal's structure or ground state is in some doubt; see the notes after the results.", "structure": {"cell": {"a": 6.223, "b": 6.208, "c": 7.402, "alpha": 89.04, "beta": 73.77, "gamma": 81.52}, "sites": [["In", "2i", 0.0059, 0.536, 0.2541], ["In", "2i", 0.4524, 0.2628, 0.8995], ["In", "2i", 0.468, 0.2737, 0.3813], ["Ta", "1a", 0, 0, 0], ["Ta", "1b", 0, 0, 0.5], ["O", "2i", 0.0533, 0.9033, 0.2358], ["O", "2i", 0.0576, 0.2922, 0.0301], ["O", "2i", 0.0913, 0.2907, 0.4412], ["O", "2i", 0.3195, 0.901, 0.4732], ["O", "2i", 0.3409, 0.4368, 0.6693], ["O", "2i", 0.3558, 0.4787, 0.1609], ["O", "2i", 0.3571, 0.933, 0.8883]], "relaxed_in": "r²SCAN", "starting_structure": "a calculated one from the Alexandria database"}, "values": {"mean_charges_e": {"In": 2.0, "Ta": 3.05, "O": -1.29}, "charges_of_unlike_sites_e": {"O1": -1.32, "O2": -1.31, "O3": -1.32, "O4": -1.28, "O5": -1.27, "O6": -1.26, "O7": -1.29}, "mean_basin_volumes_Å3": {"In": 12.0, "Ta": 8.9, "O": 13.0}}, "ground_state": {"method": "r²SCAN", "program": "our DFT code", "energy_above_hull_meV_per_atom": 99, "magnetic_order": "none"}, "notes_on_the_results": {"notes": ["The remaining notes are on the crystal's structure and ground state.", "Learned potentials relaxed some other structures of this formula and put them higher, and DFT didn't calculate them, so one may still be lower."]}, "run_times": {"this_property": ["Our DFT code, r²SCAN single point with Bader charges (22 atoms, 144 k-points): 15 s on 16 vCPUs (AMD EPYC)."]}}